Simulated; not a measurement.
{"formula": "OsF6", "space_group": "Pnma", "property": "relaxed structure and formation energy", "method": {"name": "r²SCAN+rVV10", "program": "our DFT code", "known_error": "On crystals of molecules or chains in our tests, it missed measured formation enthalpies by 0.07 eV per atom and volumes by 3% on average; but in 131 F-rich crystals, r²SCAN+rVV10, mostly without a U, made every volume smaller than the measured one, by 6% on average. Its competing phases and elements may have used any of our builds. Put on one zero, their energies agreed within 0.13 meV per atom in nine of ten, but about one magnetic run in fifty ended in another state."}, "notes": ["A learned potential took the relaxation's first steps, and DFT finished it. No distortion of lower symmetry was looked for, except any that an order of spins or orbitals brings, so the crystal may be unstable against one.", "The values with spin–orbit coupling rest on a further run, with no atom moved and the spins started along c. All the others leave it out. In our tests on six compounds, our DFT code and VASP differed by 0.01 eV per atom on average in the coupling's effect on the formation energy.", "The hull is built from a list of measured and predicted phases of these elements, in the same method. Most of those were relaxed by a learned potential and then loosely by DFT, which in a few left the potential's cell as it was.", "In our tests the cohesive energies of 22 transition metals missed by 0.4 eV per atom on average, and a compound carries its elements' errors in proportion.", "The cohesive energy is relative to free atoms, and not to free molecules.", "A label such as F1 counts that element's sites, in the structure's order.", "The formation energy is relative to hcp Os and F₂ molecules.", "Its gap is called direct or indirect in the zone of the magnetic cell, which is twice as large as the crystal's primitive cell and folds its bands.", "Without a U, the gap in r²SCAN+rVV10 of a compound with moments on an open d shell can be several times too narrow.", "The magnetic orders were compared without spin–orbit coupling, which is strong on Os, and can change which is lowest.", "r²SCAN+rVV10 can choose the wrong magnetic order, or give one to a crystal that really has none."], "caution": "Some of these results are doubtful; see the notes after them.", "values": {"formation_energy_eV_per_atom": -1.91, "energy_above_hull_meV_per_atom": 0, "cohesive_energy_eV_per_atom": 3.9, "band_gap_eV": 0.2, "gap_is_direct": true, "least_direct_gap_eV": 0.2, "density_g_per_cm3": 5.48, "volume_Å3_per_atom": 13.17, "magnetic_order": "antiferromagnetic", "kind_of_order_is_decided_in_this_method": false, "net_moment_μB_per_formula_unit": 0.0, "formation_energy_with_spin_orbit_eV_per_atom": -1.923, "band_gap_with_spin_orbit_eV": 0.25, "dimensions_of_bonding": 0, "is_polar": false, "nearest_neighbours_Å": {"Os–F": 1.83}, "neighbours": {"Os": "6 F (2 at 1.83, 2 at 1.84 and 2 at 1.85 Å) [OsF₆ octahedron]", "F1": "1 Os at 1.85 Å", "F2": "1 Os at 1.85 Å", "F3": "1 Os at 1.84 Å", "F4": "1 Os at 1.83 Å"}, "lowest_mixture_of_other_formulas": [{"formula": "OsF7", "space_group": "P-1", "share_of_atoms": 0.571, "formation_energy_eV_per_atom": -1.736, "structure_is_by_analogy": true}, {"formula": "OsF5", "space_group": "P2_1/c", "share_of_atoms": 0.429, "formation_energy_eV_per_atom": -1.945, "structure_is_from": "the Materials Project"}], "energy_above_that_mixture_meV_per_atom": -84}, "measured": ["Measured at an unlisted temperature: a = 9.387 Å, b = 8.543 Å and c = 4.944 Å (Drews et al., Inorganic Chemistry, 2006; COD 4343837). The relaxed volume is 7.0% smaller. In the measured cell, the relaxed fractional coordinates put every atom within 0.09 Å of its measured place.", "Measured: density 5.1 g/cm³ (orthorhombic).", "Measured: volume 14.16 Å³/atom (diffraction)."], "structure": {"cell": {"a": 9.132, "b": 8.38, "c": 4.82}, "sites": [["Os", "4c", 0.1275, 0.25, 0.0869], ["F", "4c", 0.0079, 0.25, 0.7777], ["F", "4c", 0.247, 0.25, 0.3967], ["F", "8d", 0.0117, 0.0947, 0.242], ["F", "8d", 0.2437, 0.0948, 0.9334]], "relaxed_in": "r²SCAN+rVV10", "before_relaxation": {"source": "a measured one from the Crystallography Open Database", "space_group": "Pnma", "cell": {"a": 9.387, "b": 8.543, "c": 4.944}, "sites": [["Os", "4c", 0.1272, 0.25, 0.0903], ["F", "4c", 0.01, 0.25, 0.795], ["F", "4c", 0.243, 0.25, 0.3888], ["F", "8d", 0.017, 0.0987, 0.2476], ["F", "8d", 0.2379, 0.0984, 0.9355]]}}, "notes_on_the_results": {"notes": ["Its volume ends 7% smaller than in the measured structure from which it began. The calculation leaves out thermal and zero-point expansion.", "The strongest bonds, judged by their lengths, form separate OsF₆ groups, and the shortest contact between those is F–F at 2.83 Å.", "Another structure of this formula, one built by analogy with a form of ReF₆, in space group C2/m, lies 27 meV per atom above the crystal.", "The magnetic order is undecided, since the lowest states are too close to rank with confidence.", "In its magnetic order, a distortion shifts atoms by up to 0.03 Å, which is averaged out in the structure that is given.", "Spin–orbit coupling changes the gap by at most a third, and on average narrows the direct gaps by under a third of the least one, so the bands are taken not to be inverted by it. Its band edges weren't searched for again with spin–orbit coupling, so its gap with that may be too wide."]}, "run_times": {"relaxation_and_ground_state": ["The learned potential PET-MAD, first guess at the structure, which DFT may not use (28 atoms): 18 s on 4 vCPUs (Intel Xeon).", "Our DFT code, r²SCAN+rVV10 single point, 18 runs: from 6 s (28 atoms, 72 k-points, light settings) to 44 s (56 atoms, 45 k-points, spin-polarised, light settings) on 16 vCPUs, summing to 6.1 min.", "Our DFT code, r²SCAN+rVV10 relaxation, 5 runs (spin-polarised): from 44 s (28 atoms, 240 k-points, 2 steps) to 3.2 min (56 atoms, 60 k-points, 19 steps) on 16 vCPUs, summing to 7.5 min.", "Our DFT code, r²SCAN+rVV10 single point, 4 runs (56 atoms, spin-polarised): from 2.5 min (120 k-points) to 4.1 min (224 k-points) on 16 vCPUs (Intel Xeon), summing to 14 min.", "Our DFT code, r²SCAN+rVV10 relaxation, 2 runs (56 atoms, spin-polarised): 2.1 min (24 k-points, 10 steps) and 7.4 min (120 k-points, 2 steps) on 16 vCPUs (Intel Xeon).", "Our DFT code, r²SCAN+rVV10 single point with band energies, 4 runs (56 atoms, spin-polarised): from 33 s (16 k-points, bands at 16 k-points) to 1.8 min (120 k-points, bands at 64 k-points) on 16 vCPUs, summing to 4.5 min.", "Our DFT code, r²SCAN+rVV10+SOC single point with band energies (56 atoms, 16 k-points, bands at 16 k-points): 99 s on 16 vCPUs (AMD EPYC).", "Together these used 11 vCPU-hours."]}}